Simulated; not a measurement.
{"material": "Pd(111) on BaSO₄(001) (baryte structure)", "family": "metal films on oxides and halides", "design": {"metal": "Pd(111)", "substrate": "BaSO4(001)"}, "interface": "Pd(111) on BaSO₄(001) (baryte structure)", "metal_structure": "fcc", "model": "A clean film on a clean face, at 0 K. It is strained to a common cell with at least six of its atoms to a layer, and never to a smaller one or a multiple of that, even where the two lattices match, so it usually meets the face at many different sites. The work of adhesion is the work to part them, or twice the metal's surface energy if that is less. The contact angle follows from it by the Young–Dupré equation.", "method": "r²SCAN+rVV10 with PAW at 450 eV, in the DFT code. The learned potential PET-MAD searched for the face's reconstruction and the film's placing, and DFT relaxed the lowest that it found, with the ceramic's lower half held and the film's outer layers rigid. There is no dipole correction. Each material's crystal and surface energy, and an insulator's band edges, were calculated once beforehand, and aren't among this design's timed runs.", "check_against_measurements": {"summary": "The work of adhesion was compared with published wetting, mostly read at second hand (Harding 1970, Ogino 1973, Li 1992, Gladkikh 2015, and others). Nearly all is of liquid drops, whose works were divided by 0.78, the median ratio of the liquids' measured tensions to the calculated surface energies. On 46 pairs, changes were 0.73 J/m² off, against 0.84 for predicting none, but changes of substrate alone were no better than predicting none, and Fe, Co and Ni on silica came out about 1 J/m² too low. So the least change is supported only for a change of metal. A single contact angle, fitted to all pairs, does better, at 0.60. Pairs that reacted in the laboratory were left out, though some are allowed here, such as Ti on MgO. The angle was not scored, and the height and the barrier are unchecked. Three pairs that were found later, on Y₂O₃ and BaTiO₃, were missed by 0.4 to 0.6 J/m², and leave those figures nearly as they are. Only 16 of the listed crystals were compared, so the rest are unchecked, as are films of Sb, Bi and compounds.", "properties": {"work of adhesion": {"bar": "missed, with an error in a change of 0.73 J/m² where at most 0.45 was allowed, and 73% of signs right where 80% were needed", "least_change_taken_as_resolved": "0.8 J/m²"}}, "failed": {"a work of adhesion's change between two substrates": "an error in a change of 0.68 J/m², against a bar of 0.45 and 0.60 for predicting no change"}}, "work_of_adhesion_J_per_m2": 0.57, "work_to_part_J_per_m2": 0.57, "work_to_part_before_sides_relax_J_per_m2": 0.61, "work_to_part_by_PET_MAD_J_per_m2": 0.35, "given_back_as_sides_relax_J_per_m2": {"film": 0.01, "ceramic": 0.03}, "contact_angle_degrees": 134, "metal_surface_energy_J_per_m2": 1.89, "ceramic_surface_energy_mean_of_both_faces_J_per_m2": 0.53, "first_layer_above_highest_ceramic_atom_angstrom": 2.18, "first_layer_to_nearest_ceramic_atom": {"Pd–O": {"least_angstrom": 2.31, "mean_angstrom": 3.04, "film_atoms": 22, "film_atoms_near_the_least": 6, "near_means_within_angstrom": 0.35}, "Pd–Ba": {"least_angstrom": 3.16, "mean_angstrom": 4.06, "film_atoms": 22, "film_atoms_near_the_least": 4, "near_means_within_angstrom": 0.35}, "Pd–S": {"least_angstrom": 3.35, "mean_angstrom": 4.04, "film_atoms": 22, "film_atoms_near_the_least": 7, "near_means_within_angstrom": 0.35}}, "in_the_top_angstrom_of_a_cell_of_the_bare_face": "3 O, 1 Ba and 1 S", "area_angstrom2": 143.5, "film_principal_strains": [0.0277, -0.0319], "angle_as_laid_between_film_shortest_in_plane_bond_and_face_shortest_repeat_degrees": 0.0, "k_mesh": [5, 1, 1], "electron_barrier_with_HSE06_edges_eV": 4.56, "ceramic_HSE06_gap_on_its_mesh_eV": 8.26, "barrier_range_over_the_middle_atoms_eV": 0.21, "barrier_definition": "The bulk's HSE06 conduction edge, lined up on the electrostatic potential at the slab's middle atoms, less the slab's r²SCAN+rVV10 Fermi level. The range is the span of those atoms' line-ups. That span is between single sites of a thin, relaxed slab, and isn't the mean's error. In 173 test designs the innermost atoms alone moved the mean by at most about 0.25 eV.", "bulk_HSE06_and_r2SCAN_edges_seconds_on_16_CPUs": 94, "crystals": ["BaSO₄ is indexed in Pnma, with a = 8.848 Å, b = 5.408 Å, c = 7.126 Å, as DFT relaxed it. It started from the Crystallography Open Database's entry 8107510, which PET-MAD relaxed first."], "structure_relaxed_by_PET_MAD": {"cell_angstrom": [[0.0, 5.408, 0.0], [-26.543, 0.0, 0.0], [0.0, 0.0, 33.488]], "elements": ["O", "O", "O", "O", "O", "O", "Ba", "Ba", "Ba", "O", "O", "O", "O", "O", "O", "S", "S", "S", "S", "S", "S", "O", "O", "O", "O", "O", "O", "Ba", "Ba", "Ba", "O", "O", "O", "O", "O", "O", "O", "O", "O", "O", "O", "O", "Ba", "Ba", "Ba", "O", "O", "O", "O", "O", "O", "S", "S", "S", "S", "S", "S", "O", "O", "O", "O", "O", "O", "Ba", "Ba", "Ba", "O", "O", "O", "O", "O", "O", "O", "O", "O", "O", "O", "O", "Ba", "Ba", "Ba", "O", "O", "O", "O", "O", "O", "S", "S", "S", "S", "S", "S", "O", "O", "O", "O", "O", "O", "Ba", "Ba", "Ba", "O", "O", "O", "O", "O", "O", "O", "O", "O", "O", "O", "O", "Ba", "Ba", "Ba", "O", "O", "O", "O", "O", "O", "S", "S", "S", "S", "S", "S", "O", "O", "O", "O", "O", "O", "Ba", "Ba", "Ba", "O", "O", "O", "O", "O", "O", "Pd", "Pd", "Pd", "Pd", "Pd", "Pd", "Pd", "Pd", "Pd", "Pd", "Pd", "Pd", "Pd", "Pd", "Pd", "Pd", "Pd", "Pd", "Pd", "Pd", "Pd", "Pd", "Pd", "Pd", "Pd", "Pd", "Pd", "Pd", "Pd", "Pd", "Pd", "Pd", "Pd", "Pd", "Pd", "Pd", "Pd", "Pd", "Pd", "Pd", "Pd", "Pd", "Pd", "Pd", "Pd", "Pd", "Pd", "Pd", "Pd", "Pd", "Pd", "Pd", "Pd", "Pd", "Pd", "Pd", "Pd", "Pd", "Pd", "Pd", "Pd", "Pd", "Pd", "Pd", "Pd", "Pd", "Pd", "Pd", "Pd", "Pd", "Pd", "Pd", "Pd", "Pd", "Pd", "Pd", "Pd", "Pd", "Pd", "Pd", "Pd", "Pd", "Pd", "Pd", "Pd", "Pd", "Pd", "Pd"], "positions_angstrom": [[-7.122, 1.111, 5.5], [-15.97, 1.111, 5.5], [-24.818, 1.111, 5.5], [-0.708, 0.878, 5.826], [-9.556, 0.878, 5.826], [-18.404, 0.878, 5.826], [-6.027, 3.875, 6.414], [-14.875, 3.875, 6.414], [-23.722, 3.875, 6.414], [-3.839, 0.068, 6.521], [-12.686, 0.068, 6.521], [-21.534, 0.068, 6.521], [-3.685, 2.506, 6.386], [-12.533, 2.506, 6.386], [-21.381, 2.506, 6.386], [-8.257, 1.113, 6.445], [-17.105, 1.113, 6.445], [-25.953, 1.113, 6.445], [-3.863, 1.338, 7.285], [-12.711, 1.338, 7.285], [-21.558, 1.338, 7.285], [-8.02, 0.027, 7.463], [-16.868, 0.027, 7.463], [-25.715, 0.027, 7.463], [-8.248, 2.423, 7.187], [-17.096, 2.423, 7.187], [-25.944, 2.423, 7.187], [-1.658, 4.076, 7.543], [-10.506, 4.076, 7.543], [-19.353, 4.076, 7.543], [-5.173, 1.474, 7.966], [-14.021, 1.474, 7.966], [-22.869, 1.474, 7.966], [-2.744, 1.321, 8.265], [-11.592, 1.321, 8.265], [-20.439, 1.321, 8.265], [-6.094, 4.061, 9.077], [-14.942, 4.061, 9.077], [-23.79, 4.061, 9.077], [-3.669, 4.02, 9.445], [-12.517, 4.02, 9.445], [-21.365, 4.02, 9.445], [-7.23, 1.331, 9.808], [-16.078, 1.331, 9.808], [-24.925, 1.331, 9.808], [-0.738, 5.271, 10.01], [-9.586, 5.271, 10.01], [-18.433, 5.271, 10.01], [-0.707, 2.868, 10.0], [-9.555, 2.868, 10.0], [-18.403, 2.868, 10.0], [-4.996, 4.044, 10.074], [-13.844, 4.044, 10.074], [-22.692, 4.044, 10.074], [-0.574, 4.069, 10.877], [-9.422, 4.069, 10.877], [-18.27, 4.069, 10.877], [-5.129, 5.255, 10.929], [-13.977, 5.255, 10.929], [-22.825, 5.255, 10.929], [-5.162, 2.846, 10.94], [-14.01, 2.846, 10.94], [-22.858, 2.846, 10.94], [-2.798, 1.37, 11.076], [-11.646, 1.37, 11.076], [-20.494, 1.37, 11.076], [-8.092, 4.083, 11.498], [-16.94, 4.083, 11.498], [-25.787, 4.083, 11.498], [-1.666, 4.056, 11.875], [-10.514, 4.056, 11.875], [-19.362, 4.056, 11.875], [-7.226, 1.381, 12.673], [-16.07, 1.395, 12.673], [-24.927, 1.361, 12.652], [-0.807, 1.334, 13.045], [-9.648, 1.336, 13.068], [-18.494, 1.34, 13.051], [-6.091, 4.052, 13.409], [-14.945, 4.052, 13.41], [-23.791, 4.064, 13.399], [-3.769, 0.168, 13.618], [-12.619, 0.168, 13.615], [-21.459, 0.18, 13.589], [-3.729, 2.583, 13.611], [-12.588, 2.581, 13.601], [-21.43, 2.593, 13.572], [-8.312, 1.358, 13.677], [-17.162, 1.362, 13.669], [-26.014, 1.36, 13.653], [-3.877, 1.38, 14.474], [-12.729, 1.381, 14.469], [-21.57, 1.394, 14.442], [-8.138, 0.151, 14.542], [-16.99, 0.151, 14.527], [-25.85, 0.165, 14.538], [-8.179, 2.559, 14.557], [-17.04, 2.557, 14.561], [-25.875, 2.573, 14.513], [-1.654, 4.099, 14.691], [-10.511, 4.095, 14.67], [-19.364, 4.105, 14.65], [-5.187, 1.408, 15.142], [-14.035, 1.404, 15.145], [-22.878, 1.416, 15.112], [-2.758, 1.361, 15.452], [-11.604, 1.37, 15.441], [-20.447, 1.385, 15.414], [-6.086, 4.1, 16.371], [-15.004, 4.1, 16.358], [-23.816, 4.108, 16.301], [-3.663, 3.99, 16.779], [-12.572, 3.984, 16.698], [-21.396, 3.989, 16.636], [-7.168, 1.355, 17.0], [-16.054, 1.338, 16.995], [-24.866, 1.365, 16.964], [-0.753, 5.348, 17.249], [-9.633, 5.337, 17.13], [-18.51, 5.334, 17.081], [-0.564, 2.937, 17.214], [-9.399, 2.939, 17.394], [-18.231, 2.963, 17.513], [-5.009, 4.096, 17.398], [-13.899, 4.077, 17.355], [-22.717, 4.097, 17.302], [-0.478, 4.144, 18.088], [-9.427, 4.239, 18.116], [-18.362, 4.302, 18.147], [-5.087, 5.362, 18.175], [-13.962, 5.327, 18.158], [-22.776, 5.354, 18.093], [-5.211, 2.922, 18.294], [-14.084, 2.887, 18.23], [-22.896, 2.921, 18.198], [-2.844, 1.506, 18.146], [-11.749, 1.49, 18.128], [-20.595, 1.533, 18.105], [-8.161, 4.478, 18.831], [-17.169, 4.638, 18.948], [-25.69, 4.262, 18.695], [-1.562, 4.024, 19.108], [-10.609, 4.23, 19.029], [-19.614, 4.311, 18.956], [-3.268, 4.696, 21.268], [-3.253, 7.386, 21.295], [-5.636, 6.126, 21.193], [-8.03, 4.881, 21.18], [-5.626, 8.82, 21.177], [-8.029, 7.578, 21.212], [-10.477, 6.396, 21.251], [-12.897, 5.171, 21.239], [-10.475, 9.095, 21.234], [-12.892, 7.864, 21.24], [-15.269, 6.62, 21.228], [-17.662, 5.387, 21.232], [-15.257, 9.313, 21.223], [-17.671, 8.071, 21.24], [-20.119, 6.873, 21.265], [-22.54, 5.637, 21.186], [-20.104, 9.578, 21.226], [-22.534, 8.336, 21.17], [-24.936, 7.106, 21.212], [-0.839, 5.927, 21.261], [-24.948, 9.814, 21.154], [-0.834, 8.623, 21.242], [-1.695, 4.48, 23.521], [-1.684, 7.183, 23.519], [-4.116, 5.954, 23.518], [-6.528, 4.705, 23.464], [-4.122, 8.666, 23.52], [-6.513, 7.412, 23.482], [-8.91, 6.172, 23.482], [-11.338, 4.969, 23.508], [-8.929, 8.88, 23.486], [-11.332, 7.676, 23.496], [-13.745, 6.443, 23.513], [-16.156, 5.196, 23.5], [-13.753, 9.147, 23.509], [-16.156, 7.902, 23.502], [-18.563, 6.658, 23.487], [-21.003, 5.448, 23.489], [-18.578, 9.366, 23.509], [-21.006, 8.165, 23.488], [-23.402, 6.927, 23.483], [-25.807, 5.692, 23.486], [-23.427, 9.628, 23.455], [-25.828, 8.399, 23.471], [-0.13, 4.305, 25.741], [-0.13, 7.009, 25.741], [-2.544, 5.78, 25.741], [-4.956, 4.55, 25.741], [-2.544, 8.483, 25.741], [-4.956, 7.254, 25.741], [-7.37, 6.025, 25.741], [-9.783, 4.796, 25.741], [-7.37, 8.729, 25.741], [-9.783, 7.5, 25.741], [-12.196, 6.271, 25.741], [-14.609, 5.042, 25.741], [-12.196, 8.975, 25.741], [-14.609, 7.746, 25.741], [-17.022, 6.517, 25.741], [-19.435, 5.288, 25.741], [-17.022, 9.221, 25.741], [-19.435, 7.992, 25.741], [-21.848, 6.763, 25.741], [-24.261, 5.534, 25.741], [-21.848, 9.467, 25.741], [-24.261, 8.238, 25.741], [-3.348, 4.468, 27.988], [-3.348, 7.172, 27.988], [-5.761, 5.943, 27.988], [-8.174, 4.714, 27.988], [-5.761, 8.647, 27.988], [-8.174, 7.418, 27.988], [-10.587, 6.189, 27.988], [-13.0, 4.96, 27.988], [-10.587, 8.893, 27.988], [-13.0, 7.664, 27.988], [-15.413, 6.435, 27.988], [-17.826, 5.206, 27.988], [-15.413, 9.139, 27.988], [-17.826, 7.91, 27.988], [-20.239, 6.681, 27.988], [-22.652, 5.452, 27.988], [-20.239, 9.385, 27.988], [-22.652, 8.156, 27.988], [-25.065, 6.927, 27.988], [-0.935, 5.698, 27.988], [-25.065, 9.63, 27.988], [-0.935, 8.402, 27.988]]}, "structure_relaxed_by_DFT": {"cell_angstrom": [[0.0, 5.408, 0.0], [-26.543, 0.0, 0.0], [0.0, 0.0, 33.488]], "elements": ["O", "O", "O", "O", "O", "O", "Ba", "Ba", "Ba", "O", "O", "O", "O", "O", "O", "S", "S", "S", "S", "S", "S", "O", "O", "O", "O", "O", "O", "Ba", "Ba", "Ba", "O", "O", "O", "O", "O", "O", "O", "O", "O", "O", "O", "O", "Ba", "Ba", "Ba", "O", "O", "O", "O", "O", "O", "S", "S", "S", "S", "S", "S", "O", "O", "O", "O", "O", "O", "Ba", "Ba", "Ba", "O", "O", "O", "O", "O", "O", "O", "O", "O", "O", "O", "O", "Ba", "Ba", "Ba", "O", "O", "O", "O", "O", "O", "S", "S", "S", "S", "S", "S", "O", "O", "O", "O", "O", "O", "Ba", "Ba", "Ba", "O", "O", "O", "O", "O", "O", "O", "O", "O", "O", "O", "O", "Ba", "Ba", "Ba", "O", "O", "O", "O", "O", "O", "S", "S", "S", "S", "S", "S", "O", "O", "O", "O", "O", "O", "Ba", "Ba", "Ba", "O", "O", "O", "O", "O", "O", "Pd", "Pd", "Pd", "Pd", "Pd", "Pd", "Pd", "Pd", "Pd", "Pd", "Pd", "Pd", "Pd", "Pd", "Pd", "Pd", "Pd", "Pd", "Pd", "Pd", "Pd", "Pd", "Pd", "Pd", "Pd", "Pd", "Pd", "Pd", "Pd", "Pd", "Pd", "Pd", "Pd", "Pd", "Pd", "Pd", "Pd", "Pd", "Pd", "Pd", "Pd", "Pd", "Pd", "Pd", "Pd", "Pd", "Pd", "Pd", "Pd", "Pd", "Pd", "Pd", "Pd", "Pd", "Pd", "Pd", "Pd", "Pd", "Pd", "Pd", "Pd", "Pd", "Pd", "Pd", "Pd", "Pd", "Pd", "Pd", "Pd", "Pd", "Pd", "Pd", "Pd", "Pd", "Pd", "Pd", "Pd", "Pd", "Pd", "Pd", "Pd", "Pd", "Pd", "Pd", "Pd", "Pd", "Pd", "Pd"], "positions_angstrom": [[-7.122, 1.111, 5.5], [-15.97, 1.111, 5.5], [-24.818, 1.111, 5.5], [-0.708, 0.878, 5.826], [-9.556, 0.878, 5.826], [-18.404, 0.878, 5.826], [-6.027, 3.875, 6.414], [-14.875, 3.875, 6.414], [-23.722, 3.875, 6.414], [-3.839, 0.068, 6.521], [-12.686, 0.068, 6.521], [-21.534, 0.068, 6.521], [-3.685, 2.506, 6.386], [-12.533, 2.506, 6.386], [-21.381, 2.506, 6.386], [-8.257, 1.113, 6.445], [-17.105, 1.113, 6.445], [-25.953, 1.113, 6.445], [-3.863, 1.338, 7.285], [-12.711, 1.338, 7.285], [-21.558, 1.338, 7.285], [-8.02, 0.027, 7.463], [-16.868, 0.027, 7.463], [-25.715, 0.027, 7.463], [-8.248, 2.423, 7.187], [-17.096, 2.423, 7.187], [-25.944, 2.423, 7.187], [-1.658, 4.076, 7.543], [-10.506, 4.076, 7.543], [-19.353, 4.076, 7.543], [-5.173, 1.474, 7.966], [-14.021, 1.474, 7.966], [-22.869, 1.474, 7.966], [-2.744, 1.321, 8.265], [-11.592, 1.321, 8.265], [-20.439, 1.321, 8.265], [-6.094, 4.061, 9.077], [-14.942, 4.061, 9.077], [-23.79, 4.061, 9.077], [-3.669, 4.02, 9.445], [-12.517, 4.02, 9.445], [-21.365, 4.02, 9.445], [-7.23, 1.331, 9.808], [-16.078, 1.331, 9.808], [-24.925, 1.331, 9.808], [-0.738, 5.271, 10.01], [-9.586, 5.271, 10.01], [-18.433, 5.271, 10.01], [-0.707, 2.868, 10.0], [-9.555, 2.868, 10.0], [-18.403, 2.868, 10.0], [-4.996, 4.044, 10.074], [-13.844, 4.044, 10.074], [-22.692, 4.044, 10.074], [-0.574, 4.069, 10.877], [-9.422, 4.069, 10.877], [-18.27, 4.069, 10.877], [-5.129, 5.255, 10.929], [-13.977, 5.255, 10.929], [-22.825, 5.255, 10.929], [-5.162, 2.846, 10.94], [-14.01, 2.846, 10.94], [-22.858, 2.846, 10.94], [-2.798, 1.37, 11.076], [-11.646, 1.37, 11.076], [-20.494, 1.37, 11.076], [-8.092, 4.083, 11.498], [-16.94, 4.083, 11.498], [-25.787, 4.083, 11.498], [-1.666, 4.056, 11.875], [-10.514, 4.056, 11.875], [-19.362, 4.056, 11.875], [-7.22, 1.369, 12.651], [-16.064, 1.385, 12.647], [-24.918, 1.359, 12.629], [-0.797, 1.333, 13.014], [-9.641, 1.33, 13.038], [-18.485, 1.334, 13.019], [-6.083, 4.046, 13.432], [-14.934, 4.045, 13.43], [-23.78, 4.06, 13.418], [-3.763, 0.165, 13.597], [-12.609, 0.163, 13.596], [-21.449, 0.176, 13.573], [-3.719, 2.575, 13.591], [-12.571, 2.573, 13.579], [-21.415, 2.585, 13.554], [-8.307, 1.351, 13.654], [-17.156, 1.355, 13.644], [-26.007, 1.357, 13.631], [-3.881, 1.374, 14.456], [-12.732, 1.376, 14.451], [-21.574, 1.39, 14.427], [-8.139, 0.148, 14.523], [-16.988, 0.148, 14.504], [-25.845, 0.164, 14.513], [-8.175, 2.554, 14.528], [-17.035, 2.551, 14.529], [-25.87, 2.569, 14.489], [-1.656, 4.095, 14.703], [-10.511, 4.087, 14.695], [-19.363, 4.097, 14.674], [-5.203, 1.404, 15.098], [-14.055, 1.406, 15.091], [-22.897, 1.418, 15.064], [-2.778, 1.352, 15.446], [-11.629, 1.362, 15.442], [-20.47, 1.378, 15.416], [-6.09, 4.095, 16.301], [-15.006, 4.107, 16.295], [-23.821, 4.114, 16.244], [-3.666, 3.975, 16.679], [-12.575, 3.981, 16.611], [-21.401, 3.977, 16.555], [-7.176, 1.358, 17.012], [-16.059, 1.35, 16.996], [-24.873, 1.368, 16.976], [-0.761, 5.348, 17.186], [-9.649, 5.378, 17.125], [-18.53, 5.388, 17.059], [-0.596, 2.936, 17.158], [-9.429, 2.97, 17.258], [-18.263, 3.0, 17.371], [-5.001, 4.086, 17.315], [-13.892, 4.084, 17.281], [-22.712, 4.099, 17.233], [-0.5, 4.145, 18.033], [-9.442, 4.23, 18.058], [-18.374, 4.308, 18.08], [-5.069, 5.349, 18.09], [-13.945, 5.334, 18.078], [-22.755, 5.358, 18.016], [-5.197, 2.914, 18.208], [-14.074, 2.9, 18.16], [-22.892, 2.93, 18.133], [-2.833, 1.502, 18.172], [-11.735, 1.513, 18.167], [-20.583, 1.557, 18.143], [-8.169, 4.418, 18.768], [-17.168, 4.594, 18.874], [-25.711, 4.248, 18.632], [-1.586, 4.041, 19.044], [-10.618, 4.172, 18.971], [-19.614, 4.281, 18.902], [-3.271, 4.686, 21.264], [-3.259, 7.378, 21.291], [-5.645, 6.125, 21.2], [-8.044, 4.885, 21.168], [-5.636, 8.821, 21.184], [-8.042, 7.582, 21.217], [-10.483, 6.395, 21.253], [-12.901, 5.165, 21.238], [-10.482, 9.096, 21.224], [-12.898, 7.86, 21.245], [-15.28, 6.615, 21.228], [-17.676, 5.384, 21.217], [-15.269, 9.31, 21.222], [-17.683, 8.072, 21.241], [-20.125, 6.873, 21.273], [-22.547, 5.642, 21.197], [-20.113, 9.579, 21.214], [-22.543, 8.341, 21.187], [-24.949, 7.11, 21.217], [-0.845, 5.919, 21.258], [-24.958, 9.818, 21.16], [-0.842, 8.615, 21.232], [-1.694, 4.477, 23.513], [-1.684, 7.181, 23.512], [-4.116, 5.953, 23.514], [-6.528, 4.711, 23.464], [-4.122, 8.666, 23.514], [-6.512, 7.418, 23.482], [-8.908, 6.174, 23.479], [-11.337, 4.965, 23.502], [-8.931, 8.884, 23.479], [-11.334, 7.673, 23.497], [-13.748, 6.441, 23.508], [-16.161, 5.2, 23.494], [-13.755, 9.148, 23.506], [-16.157, 7.906, 23.499], [-18.561, 6.662, 23.488], [-21.0, 5.446, 23.487], [-18.581, 9.372, 23.499], [-21.005, 8.166, 23.49], [-23.402, 6.929, 23.482], [-25.808, 5.693, 23.483], [-23.425, 9.632, 23.461], [-25.828, 8.402, 23.471], [-0.126, 4.306, 25.734], [-0.126, 7.01, 25.734], [-2.539, 5.781, 25.734], [-4.952, 4.552, 25.734], [-2.539, 8.485, 25.734], [-4.952, 7.256, 25.734], [-7.365, 6.027, 25.734], [-9.778, 4.798, 25.734], [-7.365, 8.731, 25.734], [-9.778, 7.502, 25.734], [-12.191, 6.273, 25.734], [-14.604, 5.044, 25.734], [-12.191, 8.977, 25.734], [-14.604, 7.748, 25.734], [-17.017, 6.519, 25.734], [-19.43, 5.29, 25.734], [-17.017, 9.223, 25.734], [-19.43, 7.994, 25.734], [-21.843, 6.765, 25.734], [-24.256, 5.536, 25.734], [-21.843, 9.468, 25.734], [-24.256, 8.239, 25.734], [-3.343, 4.47, 27.981], [-3.343, 7.174, 27.981], [-5.756, 5.945, 27.981], [-8.169, 4.716, 27.981], [-5.756, 8.649, 27.981], [-8.169, 7.42, 27.981], [-10.582, 6.191, 27.981], [-12.995, 4.962, 27.981], [-10.582, 8.895, 27.981], [-12.995, 7.666, 27.981], [-15.408, 6.437, 27.981], [-17.822, 5.208, 27.981], [-15.408, 9.141, 27.981], [-17.822, 7.912, 27.981], [-20.234, 6.683, 27.981], [-22.648, 5.454, 27.981], [-20.234, 9.386, 27.981], [-22.648, 8.158, 27.981], [-25.061, 6.928, 27.981], [-0.93, 5.699, 27.981], [-25.061, 9.632, 27.981], [-0.93, 8.403, 27.981]]}, "run_times": ["search of a film's placings with PET-MAD (232 atoms): 425 s on 16 vCPUs (AMD EPYC).", "r²SCAN+rVV10 relaxation of a slab (232 atoms): 438 s on 60 vCPUs (Intel Xeon).", "r²SCAN+rVV10 relaxation of a slab, 4 runs (88 to 144 atoms): 86 to 427 s each on 16 vCPUs (AMD EPYC, Intel Xeon).", "r²SCAN+rVV10 levels of a slab (232 atoms): 158 s on 60 vCPUs (AMD EPYC)."]}